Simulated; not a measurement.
{"formula": "C7H14F3O3STe2", "space_group": "P-1", "property": "electric field gradients and quadrupole couplings", "method": {"name": "r²SCAN+rVV10", "program": "dft", "known_error": "In our tests on 74 crystals, 83 quadrupole couplings of various elements lay typically 10% from the measured ones, and within 25% four times in five, though small ones can be far off."}, "notes": ["The gradients are for atoms at rest. Vzz is the tensor's principal value of largest size. A coupling is the size of eQVzz/h, for the isotope's tabulated quadrupole moment Q (Stone, IAEA, INDC(NDS)-0833, 2021). A site's number counts its element's sites in the structure's order.", "Spin–orbit coupling is left out, which can move the gradients at and beside Te. In our tests it moved some heavy elements' by next to nothing, and Bi's in Bi₂Se₃ by over half.", "Our tests had no ²H. Where water or a CH₃, NH₃ or NH₄ group turns, a measured coupling is an average, and can be far smaller.", "The remaining notes are on the crystal's structure and ground state.", "Without spin–orbit coupling, a narrow gap in r²SCAN+rVV10 of a compound of Sb, Te, Hg or Tl can be too wide as well as too narrow."], "caution": "Some of these results are doubtful; see the notes after them.", "structure": {"cell": {"a": 7.663, "b": 8.257, "c": 11.318, "alpha": 81.22, "beta": 88.55, "gamma": 65.46}, "sites": [["C", "2i", 0.0351, 0.3048, 0.3686], ["C", "2i", 0.1763, 0.0929, 0.6705], ["C", "2i", 0.2317, 0.002, 0.8001], ["C", "2i", 0.3499, 0.6325, 0.2581], ["C", "2i", 0.3825, 0.7862, 0.2971], ["C", "2i", 0.4208, 0.7551, 0.4322], ["C", "2i", 0.4372, 0.8607, 0.8077], ["H", "2i", 0.0231, 0.1797, 0.6595], ["H", "2i", 0.136, 0.9379, 0.8316], ["H", "2i", 0.2085, -0.0073, 0.6111], ["H", "2i", 0.2145, 0.1027, 0.8572], ["H", "2i", 0.253, 0.1766, 0.6412], ["H", "2i", 0.2592, 0.9146, 0.2696], ["H", "2i", 0.2338, 0.6086, 0.3038], ["H", "2i", 0.2988, 0.7465, 0.4803], ["H", "2i", 0.4448, 0.8661, 0.4589], ["H", "2i", 0.4517, 0.7515, 0.7596], ["H", "2i", 0.5061, 0.7958, 0.2512], ["H", "2i", 0.4611, 0.0842, 0.2263], ["H", "2i", 0.4807, 0.5084, 0.2696], ["H", "2i", 0.4522, 0.3695, 0.5393], ["O", "2i", 0.0178, 0.4426, 0.8121], ["O", "2i", 0.1134, 0.2439, 0.1506], ["O", "2i", 0.2239, 0.6042, 0.8018], ["Te", "2i", 0.2522, 0.6874, 0.0722], ["Te", "2i", 0.4403, 0.2652, 0.0139], ["S", "2i", 0.0303, 0.6155, 0.7921], ["F", "2i", 0.0338, 0.1426, 0.4013], ["F", "2i", 0.0887, 0.5809, 0.5651], ["F", "2i", 0.2116, 0.2908, 0.3931]], "relaxed_in": "r²SCAN+rVV10", "starting_structure": "a measured one from the Crystallography Open Database"}, "values": {"sites": {"C1": {"Vzz_1e21_V_per_m2": -3.99, "asymmetry": 0.01}, "C2": {"Vzz_1e21_V_per_m2": 0.68, "asymmetry": 0.36}, "C3": {"Vzz_1e21_V_per_m2": 1.13, "asymmetry": 0.67}, "C4": {"Vzz_1e21_V_per_m2": 3.02, "asymmetry": 0.24}, "C5": {"Vzz_1e21_V_per_m2": 1.02, "asymmetry": 0.66}, "C6": {"Vzz_1e21_V_per_m2": 0.68, "asymmetry": 0.21}, "C7": {"Vzz_1e21_V_per_m2": 3.01, "asymmetry": 0.14}, "H1": {"Vzz_1e21_V_per_m2": 2.88, "asymmetry": 0.03, "isotope": "2H", "quadrupole_coupling_size_MHz": 0.199, "highest_NQR_line_MHz": 0.151}, "H2": {"Vzz_1e21_V_per_m2": 2.7, "asymmetry": 0.04, "isotope": "2H", "quadrupole_coupling_size_MHz": 0.187, "highest_NQR_line_MHz": 0.142}, "H3": {"Vzz_1e21_V_per_m2": 2.82, "asymmetry": 0.03, "isotope": "2H", "quadrupole_coupling_size_MHz": 0.195, "highest_NQR_line_MHz": 0.147}, "H4": {"Vzz_1e21_V_per_m2": 2.71, "asymmetry": 0.03, "isotope": "2H", "quadrupole_coupling_size_MHz": 0.188, "highest_NQR_line_MHz": 0.142}, "H5": {"Vzz_1e21_V_per_m2": 2.82, "asymmetry": 0.04, "isotope": "2H", "quadrupole_coupling_size_MHz": 0.195, "highest_NQR_line_MHz": 0.148}, "H6": {"Vzz_1e21_V_per_m2": 2.68, "asymmetry": 0.04, "isotope": "2H", "quadrupole_coupling_size_MHz": 0.185, "highest_NQR_line_MHz": 0.14}, "H7": {"Vzz_1e21_V_per_m2": 2.75, "asymmetry": 0.02, "isotope": "2H", "quadrupole_coupling_size_MHz": 0.19, "highest_NQR_line_MHz": 0.143}, "H8": {"Vzz_1e21_V_per_m2": 2.8, "asymmetry": 0.03, "isotope": "2H", "quadrupole_coupling_size_MHz": 0.194, "highest_NQR_line_MHz": 0.147}, "H9": {"Vzz_1e21_V_per_m2": 2.81, "asymmetry": 0.03, "isotope": "2H", "quadrupole_coupling_size_MHz": 0.194, "highest_NQR_line_MHz": 0.147}, "H10": {"Vzz_1e21_V_per_m2": 2.83, "asymmetry": 0.04, "isotope": "2H", "quadrupole_coupling_size_MHz": 0.195, "highest_NQR_line_MHz": 0.148}, "H11": {"Vzz_1e21_V_per_m2": 2.72, "asymmetry": 0.04, "isotope": "2H", "quadrupole_coupling_size_MHz": 0.188, "highest_NQR_line_MHz": 0.143}, "H12": {"Vzz_1e21_V_per_m2": 2.76, "asymmetry": 0.02, "isotope": "2H", "quadrupole_coupling_size_MHz": 0.19, "highest_NQR_line_MHz": 0.144}, "H13": {"Vzz_1e21_V_per_m2": 2.76, "asymmetry": 0.04, "isotope": "2H", "quadrupole_coupling_size_MHz": 0.191, "highest_NQR_line_MHz": 0.145}, "H14": {"Vzz_1e21_V_per_m2": 2.8, "asymmetry": 0.02, "isotope": "2H", "quadrupole_coupling_size_MHz": 0.193, "highest_NQR_line_MHz": 0.146}, "O1": {"Vzz_1e21_V_per_m2": 11.8, "asymmetry": 0.25, "Vzz_axis": "towards a neighbouring S", "isotope": "17O", "quadrupole_coupling_size_MHz": 7.31, "highest_NQR_line_MHz": 2.17}, "O2": {"Vzz_1e21_V_per_m2": 11.7, "asymmetry": 0.25, "Vzz_axis": "towards a neighbouring S", "isotope": "17O", "quadrupole_coupling_size_MHz": 7.27, "highest_NQR_line_MHz": 2.15}, "O3": {"Vzz_1e21_V_per_m2": 11.8, "asymmetry": 0.32, "Vzz_axis": "towards a neighbouring S", "isotope": "17O", "quadrupole_coupling_size_MHz": 7.29, "highest_NQR_line_MHz": 2.14}, "Te1": {"Vzz_1e21_V_per_m2": 39.7, "asymmetry": 0.83}, "Te2": {"Vzz_1e21_V_per_m2": 36.9, "asymmetry": 0.6}, "S": {"Vzz_1e21_V_per_m2": 2.41, "asymmetry": 0.02, "isotope": "33S", "quadrupole_coupling_size_MHz": 4.04, "highest_NQR_line_MHz": 2.02}, "F1": {"Vzz_1e21_V_per_m2": 27.2, "asymmetry": 0.01}, "F2": {"Vzz_1e21_V_per_m2": 27.3, "asymmetry": 0.01}, "F3": {"Vzz_1e21_V_per_m2": 27.2, "asymmetry": 0.0}}}, "ground_state": {"method": "r²SCAN+rVV10", "program": "dft", "energy_above_hull_meV_per_atom": 218, "magnetic_order": "none"}, "notes_on_the_results": {"notes": ["By Löwdin's projections, O1's p orbital along the axis of Vzz holds 1.47 electrons, and the two across it 1.77 each on average; O2's p orbital along the axis of Vzz holds 1.47 electrons, and the two across it 1.76 each on average; O3's p orbital along the axis of Vzz holds 1.47 electrons, and the two across it 1.77 each on average. These counts move charge from anions to cations, so they compare only between sites with like neighbours, and to about 0.03 electron. In our tests such counts followed large changes of a gradient, but not always those of about 10%.", "Where the asymmetry is near 1, Vzz's sign and axis say little.", "The remaining notes are on the crystal's structure and ground state.", "Its volume ends 7% smaller than in the measured structure from which it began. The calculation leaves out thermal and zero-point expansion."]}, "run_times": {"this_property": ["r²SCAN+rVV10 single point with electric field gradients (60 atoms, 75 k-points): 42 s on 16 vCPUs (Intel Xeon).", "r²SCAN+rVV10 single point (60 atoms, 75 k-points): 82 s on 16 vCPUs (Intel Xeon).", "Together these used 33 vCPU-minutes."]}}